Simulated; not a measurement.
{"formula": "AgCuAl2O4", "space_group": "P-6m2", "property": "point defect", "of": {"defect": "Mg on Al's site"}, "method": {"name": "HSE06 supercell at one k-point, with the atoms held where r²SCAN left them after a search in PBEsol, and corrected for its size", "program": "VASP 6.6.1, with our DFT code for the band gap and the permittivities, and pydefect 0.10.1 for the correction", "known_error": "Only two deep acceptors' levels were checked, which were 0.06 and 0.13 eV deeper than measured."}, "notes": ["Charges from +1 to −1 were calculated, in a supercell of 96 atoms whose images lie 9.9 Å apart. There, at one mean-value k-point, away from Γ, VASP relaxed six defect structures with PBEsol, and then, with r²SCAN, the best at each charge that the defect held. A relaxation stops, often at its first step in the second functional, once it is predicted to gain under 4 meV more in the first or 8 meV in the second, and that gain is counted. One that runs out of steps may have up to 50 meV left. The size correction (after Kumagai and Oba) uses a static permittivity of 7.4 to 10.7 by axis.", "Only the nearest neighbours are listed, so longer bonds may be left out.", "The remaining notes are on the crystal's structure and ground state.", "r²SCAN binds monovalent Cu in oxides too weakly against divalent Cu and the metal, by about 0.1 eV for each Cu atom in our test against measurement. So it makes Cu₂O unstable against CuO and Cu, though the real one is stable.", "r²SCAN puts Cu's and Ag's filled d levels too high, so such a compound's gap is typically 0.8 to 1.5 eV too narrow, and can close."], "caution": "Some of these results are doubtful; see the notes after them.", "structure": {"cell": {"a": 2.864, "c": 11.775}, "sites": [["Ag", "1a", 0, 0, 0], ["Cu", "1d", "1/3", "2/3", 0.5], ["Al", "2i", "2/3", "1/3", 0.2606], ["O", "2g", 0, 0, 0.1794], ["O", "2h", "1/3", "2/3", 0.3421]], "relaxed_in": "r²SCAN", "starting_structure": "a calculated one from the Open Quantum Materials Database"}, "values": {"host_band_gap_eV": 2.34, "stable_charges": [0, -1], "transition_levels": [{"charges": "0/-1", "above_valence_band_eV": null, "below_conduction_band_eV": null}]}, "ground_state": {"method": "r²SCAN", "program": "our DFT code", "energy_above_hull_meV_per_atom": 27, "magnetic_order": "none"}, "notes_on_the_results": {"notes": ["VASP then ran HSE06 on two of the defect's structures and on the perfect cell, with the atoms held. Those are the states that were stable in r²SCAN or might become so, and the hybrid hasn't tested any other charge. The valence-band top is the perfect cell's highest level, moved by r²SCAN's step from its k-point to the true top, and the gap of 2.3 eV is HSE06's by our DFT code.", "A carrier is widely spread in the hybrid. In so small a cell its exchange with itself and the size correction then make its level too deep, so that isn't settled. In our tests such acceptors came out 0.15 to 0.35 eV deeper than measured.", "As the Fermi level rises through the gap, the defect's charge goes from 0 to −1. (0/−1) isn't settled, and came out 0.44 eV above the valence-band top and 1.90 eV below the conduction-band bottom. No positive state was found to be stable in the gap.", "Counting from the valence-band top, the study from r²SCAN's energies, in the same gap, has (0/−1) not settled.", "At a charge of −1, it has 6 O at 2.03 Å, where Al had 6 O at 1.91 Å. At a charge of 0, with one unpaired electron and 71% of the atoms' spin on four Cu, it has 6 O at 2.03 Å, where Al had 6 O at 1.91 Å.", "At a charge of 0 a carrier has a wide orbital, which in so small a cell gains up to 0.13 eV too much by exchange with itself, so it may be bound that much less."]}, "run_times": {"this_property": ["Our DFT code, r²SCAN single point (8 atoms, 128 k-points): 7 s on 4 vCPUs (AMD EPYC).", "Our DFT code, HSE06 single point with band energies (8 atoms, 300 k-points, bands at 4 k-points): 55 s on 16 vCPUs (AMD EPYC).", "Our DFT code, r²SCAN single point with band energies (8 atoms, 300 k-points, bands at 4 k-points): 6 s on 4 vCPUs (AMD EPYC).", "Our DFT code, r²SCAN DFPT Γ-point phonons, permittivity and Born charges with their ground state (8 atoms, 300 k-points, further k-points of its own for the field's response): 18 s on 16 vCPUs (AMD EPYC).", "pydefect, finite-size charge corrections, 6 runs: 2 to 3 s each on 4 vCPUs (AMD EPYC), summing to 16 s.", "Its runs, timed or not, include those on the perfect crystal, and the semilocal search for the defect's structures."]}}